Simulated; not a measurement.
{"formula": "La2Cu2In", "space_group": "P4/mbm", "property": "orbital make-up of the electronic states", "method": {"name": "r²SCAN, with Löwdin's projections of the states", "program": "our DFT code", "known_error": "In our tests on 61 crystals, our DFT code and VASP agreed within 0.05 eV on a centre and 1 point on a share nine times in ten, but another choice of orbitals often changes a share by 10 to 60% of itself, and typically moves a centre by 0.1 eV, or by 0.3 for an early metal's d and 0.7 for a metal's p."}, "notes": ["Our DFT code projects the states on free atoms' orbitals, made orthogonal by Löwdin's method, and our own script averages over energy, so counts and shares are approximate.", "A shell's centre is the mean energy of the middle 80% of its filled states, over all its element's atoms, and its marks are the means around their 10% and 90% points. Its count includes its share of the bonds, so a formally empty shell has one too.", "Energies are from the Fermi level, and states are counted down to −12 eV, or −17 for La 5d, In 5s and In 5p. A shell may have gaps between its marks, so its centre is a mean and needn't be a level. Weight in a distant band can pull a mark far out, and the centre too.", "Densities of states are of both spins, and are converged to about 5%, except beside narrow peaks and in dips. Those at the Fermi level are averaged over about 0.1 eV, so beside a steep edge they take in its tail.", "The rest of the states lies in shells that aren't named, such as most elements' outer s, or in no orbital, as between the atoms. Most metals' empty p shells aren't projected on, so their neighbours' counts and shares take in part of that weight.", "The d shell of La is wide enough to take in part of the neighbours' states, so its weight in the filled states and at the Fermi level can be too high.", "The f shell of La is empty in the free atom, so its count is mixed in from other states, and its weight in the filled states and at the Fermi level depends much on the projection.", "These states are calculated without spin–orbit coupling, which would split In 5p."], "values": {"filled_shells": {"La 5d": {"electrons_per_atom": 2.3, "centre_eV": -2.03, "lower_mark_eV": -4.7, "upper_mark_eV": -0.2}, "La 4f": {"electrons_per_atom": 0.2, "centre_eV": -1.46, "lower_mark_eV": -3.6, "upper_mark_eV": -0.2}, "Cu 3d": {"electrons_per_atom": 9.7, "centre_eV": -3.27, "lower_mark_eV": -3.7, "upper_mark_eV": -2.8}, "In 5s": {"electrons_per_atom": 1.2, "centre_eV": -5.36, "lower_mark_eV": -6.3, "upper_mark_eV": -2.5}, "In 5p": {"electrons_per_atom": 2.2, "centre_eV": -1.59, "lower_mark_eV": -3.8, "upper_mark_eV": -0.3}}, "states_at_the_fermi_level_per_eV_per_atom": 0.69, "mean_states_per_eV_per_atom_in_ranges_from_the_fermi_level": {"−1.5 to 0 eV": 0.62, "−0.3 to 0 eV": 0.77, "0 to 0.3 eV": 0.61, "0 to 1.5 eV": 0.75}, "shares_at_the_fermi_level_percent": {"La 5d": 56, "In 5p": 17, "La 4f": 6, "Cu 3d": 4, "In 5s": 1, "the rest": 15}, "states_at_the_fermi_level_per_eV_per_atom_of_its_element": {"La 5d": 0.97, "La 4f": 0.1, "Cu 3d": 0.073, "In 5s": 0.022, "In 5p": 0.6}}, "structure": {"cell": {"a": 7.837, "c": 3.952}, "sites": [["La", "4g", 0.1787, 0.6787, 0], ["Cu", "4h", 0.3847, 0.8847, 0.5], ["In", "2b", 0, 0, 0.5]], "relaxed_in": "r²SCAN", "starting_structure": "a measured one from the Crystallography Open Database"}, "ground_state": {"method": "r²SCAN", "program": "our DFT code", "energy_above_hull_meV_per_atom": 7, "magnetic_order": "none"}, "notes_on_the_results": {"notes": ["Within 1.5 eV of the Fermi level the density of states, per eV and atom and averaged over about 0.1 eV, is highest (1.12) at +0.70 eV. It stays above half of that from −1.18 to +1.13 eV. Within 1.5 eV of the Fermi level it is lowest (0.34) at the lower end of that range."]}, "run_times": {"this_property": ["Our DFT code, r²SCAN single point with density of states (10 atoms, 225 k-points, 1,377-point k-mesh for the density of states): 37 s on 16 vCPUs (Intel Xeon)."]}}